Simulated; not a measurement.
{"formula": "C22H20F12HgN4P2", "space_group": "P-1", "property": "effective masses", "method": {"name": "r²SCAN+rVV10 without spin–orbit coupling or phonons, as the bare bands' conductivity masses, averaged over each edge's carriers at 300 K", "program": "The DFT code and BoltzTraP2 26.3.1", "known_error": "We have no test on crystals of molecules or on bands as narrow as its electrons', whose masses depend strongly on the functional, and whose real carriers often hop as small polarons."}, "notes": ["A carrier's mass is the harmonic mean over directions.", "The distance to the next band is the least at one k-point, among the states within 0.1 eV of the edge.", "Spin–orbit coupling on its heavy atoms can change the masses markedly.", "Values are capped at 50 mₑ. A heavier mass is only rough, and the interpolation's noise can make it far too light.", "Coordinates of k are in the reciprocal axes of the conventional cell.", "The remaining notes are on the crystal's structure and ground state.", "In a crystal of molecules, the gap in r²SCAN+rVV10 was typically 35 to 45% narrower than by G₀W₀ in our tests."], "values": {"electron_mass_mₑ": 4.3, "electron_masses_by_direction_mₑ": {"along a": 1.5, "at 14° from [01−1]": "over 50", "at 10° from [1−1−1]": "over 50"}, "electron_density_of_states_mass_mₑ": 8.3, "effective_density_of_conduction_states_at_300_K_per_cm3": 6e+20, "conduction_bottom_at": "zone-boundary point k = (0.5, 0.5, 0)", "distance_to_the_next_conduction_band_eV": 0.19, "hole_mass_mₑ": 1.8, "hole_masses_by_direction_mₑ": {"along [01−1]": 0.62, "at 9° from the normal to the bc plane": 37, "at 9° from [011]": "over 50"}, "hole_density_of_states_mass_mₑ": 5.9, "effective_density_of_valence_states_at_300_K_per_cm3": 3.6e+20, "valence_top_at": "zone-boundary point k = (0, 0.5, 0.5)", "distance_to_the_next_valence_band_eV": 0.19}, "structure": {"cell": {"a": 8.283, "b": 9.363, "c": 9.555, "alpha": 62.85, "beta": 63.55, "gamma": 72.7}, "sites": [["N", "2i", 0.1995, 0.9922, 0.2115], ["N", "2i", 0.289, 0.1729, 0.9599], ["H", "2i", 0.027, 0.0689, 0.5647], ["H", "2i", 0.0506, 0.5113, 0.8311], ["H", "2i", 0.1822, 0.8113, 0.4458], ["H", "2i", 0.2203, 0.1332, 0.6424], ["H", "2i", 0.2373, 0.4276, 0.2155], ["H", "2i", 0.3053, 0.5947, 0.316], ["H", "2i", 0.3558, 0.0403, 0.3116], ["H", "2i", 0.3817, 0.3757, 0.7481], ["H", "2i", 0.4256, 0.1988, 0.7064], ["H", "2i", 0.4738, 0.2698, -0.0126], ["Hg", "1a", 0, 0, 0], ["C", "2i", 0.0249, 0.4415, 0.7802], ["C", "2i", 0.0498, 0.747, 0.3362], ["C", "2i", 0.0965, 0.8678, 0.3703], ["C", "2i", 0.1184, 0.2276, 0.677], ["C", "2i", 0.1379, 0.5253, 0.244], ["C", "2i", 0.1548, 0.3185, 0.7393], ["C", "2i", 0.1785, 0.0558, 0.0616], ["C", "2i", 0.1764, 0.62, 0.3003], ["C", "2i", 0.3244, 0.2702, 0.778], ["C", "2i", 0.3218, 0.0702, 0.2043], ["C", "2i", 0.3789, 0.1835, 0.0453], ["P", "2i", 0.3489, 0.7401, 0.7149], ["F", "2i", 0.131, 0.7466, 0.7816], ["F", "2i", 0.3375, 0.9157, 0.5653], ["F", "2i", 0.3225, 0.8287, 0.8371], ["F", "2i", 0.3591, 0.5655, 0.8632], ["F", "2i", 0.375, 0.6535, 0.5916], ["F", "2i", 0.435, 0.2625, 0.3526]], "relaxed_in": "r²SCAN+rVV10", "starting_structure": "a measured one from the Crystallography Open Database"}, "ground_state": {"method": "r²SCAN+rVV10", "program": "dft", "energy_above_hull_meV_per_atom": 183, "magnetic_order": "none"}, "notes_on_the_results": {"notes": ["Electrons, whose edge lies at the zone-boundary point k = (0.5, 0.5, 0): 1.46 mₑ along a, 170 at 14° from [01−1] and 630 at 10° from [1−1−1], with a harmonic mean of 4.34. Their density-of-states mass, with all bands and valleys, is 8.30 mₑ. At the edge's own wavevector, the next band lies 0.36 eV higher. Among the states within 0.1 eV of the edge, that vertical distance falls to about 0.19 eV.", "Holes, whose edge lies at the zone-boundary point k = (0, 0.5, 0.5): 0.62 mₑ along [01−1], 36.6 at 9° from the normal to the bc plane and 100 at 9° from [011], with a harmonic mean of 1.81. Their density-of-states mass, with all bands and valleys, is 5.86 mₑ. At the edge's own wavevector, the next band lies 0.27 eV lower. Among the states within 0.1 eV of the edge, that vertical distance falls to about 0.19 eV."]}, "run_times": {"this_property": ["r²SCAN+rVV10 single point with band energies, 5 runs (61 atoms, 3×3×3 k-mesh): from 40 s to 78 s (both of those: bands at 320 k-points) on 16 vCPUs, summing to 4.9 min.", "BoltzTraP2, band interpolation and Boltzmann transport (61 atoms, 6 bands, 563 irreducible k-points): 8 s on 4 vCPUs (AMD EPYC).", "Together these used 79 vCPU-minutes."]}}